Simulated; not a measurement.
{"formula": "CsCrUO6", "space_group": "P2_1/c", "property": "altermagnetism and spin splitting", "method": {"name": "r²SCAN+U (U = 1 eV on Cr and 1 eV on uranium)", "program": "dft", "known_error": "Its classing of a given order agreed with a second analysis for all 137 antiferromagnets in our tests, and r²SCAN overstated the largest splitting by 40% in the one metal that we set against photoemission (Yang et al., arXiv:2405.12575)."}, "notes": ["These values belong to the calculated collinear order, which may well not be the real one, and another order would have others.", "The remaining notes are on the crystal's structure and ground state.", "In our tests on oxides, the gap in r²SCAN with a U missed measured ones by 0.5 eV on average, and was about as often too wide as too narrow.", "With spin–orbit coupling a gap in r²SCAN+U is usually too narrow, so it needn't be nearer the real one than the gap without.", "r²SCAN+U can choose the wrong magnetic order, or give one to a crystal that really has none."], "caution": "Some of these results are doubtful; see the notes after them.", "values": {"is_altermagnet": true, "largest_spin_moment_within_a_sphere_μB": 0.8, "wave_type": "d", "mean_splitting_in_the_top_1_eV_of_filled_states_eV": 0.01, "mean_splitting_in_the_bottom_1_eV_of_empty_states_eV": 0.007, "largest_splitting_in_those_filled_states_eV": 0.047, "is_clearly_below_other_sorts_of_order": false, "best_other_order_less_best_altermagnet_meV_per_magnetic_atom": 0.0}, "structure": {"cell": {"a": 7.405, "b": 8.36, "c": 10.562, "beta": 106.36}, "sites": [["Cs", "4e", 0.0398, 0.2357, 0.3672], ["Cr", "4e", 0.3941, 0.6431, 0.9431], ["U", "4e", 0.4883, 0.0177, 0.1777], ["O", "4e", 0.1758, 0.6329, 0.9277], ["O", "4e", 0.2376, 0.0555, 0.1206], ["O", "4e", 0.2623, 0.0213, 0.7602], ["O", "4e", 0.4293, 0.7105, 0.7878], ["O", "4e", 0.4651, 0.0594, 0.3956], ["O", "4e", 0.4749, 0.6592, 0.5068]], "relaxed_in": "r²SCAN+U (U = 1 eV on Cr and 1 eV on uranium)", "starting_structure": "a measured one from the Crystallography Open Database"}, "ground_state": {"method": "r²SCAN+U", "program": "dft", "energy_above_hull_meV_per_atom": 0, "magnetic_order": "antiferromagnetic"}, "notes_on_the_results": {"notes": ["In the calculated order, spins are parallel out to 2.93 Å, and opposed in all of the Cr–Cr pairs at 5.58 Å and in none at 6.20 Å. The real crystal's pattern can be another.", "It is an altermagnet, of d-wave type. No translation or inversion takes one spin's atoms to the other's, but a twofold screw rotation does. So the two spins' bands are split, with a sign that changes across two surfaces through Γ. Of the orders that were searched, the best that isn't an altermagnet lies within 0.5 meV per Cr of it, which is too close to rank. That compares the best order of each sort on the structure and k-points of the search's rougher runs, and so leaves out what each gains by relaxing. The two oppose about the same shares of the near pairs of spins, so a list of orders by those shares may show them as one. An order that alternates from cell to cell is no altermagnet. For each of the 7 distinct ways to double the cell, the one that is most like this order was also run, with no atom moved from this order's own relaxed structure. The lowest of those, which alternates across the (100) planes, lies within 0.5 meV per Cr of it, which is too close to rank. The energy that is given for the best other order counts the lowest of the doubled cells too.", "The splittings leave out spin–orbit coupling, and are between each band and the same band of the other spin at its k-point. A mean splitting is over a mesh of 251 k-points that is skewed to keep off the planes where symmetry allows no splitting. The largest splitting found in the top 1 eV of the filled states is 0.047 eV, between −0.82 and −0.77 eV from the valence top, at a point near k = (0.02, 0.3, −0.25). Bands are paired in order of energy, which understates a splitting where they cross. Here k is in the reciprocal axes of the conventional cell.", "The remaining notes are on the crystal's structure and ground state.", "The ground state's band edges weren't searched for again with spin–orbit coupling, so its gap with that may be too wide."]}, "run_times": {"this_property": ["r²SCAN+U single point with band energies (36 atoms, 60 k-points, bands at 125 k-points, spin-polarised): 4.2 min on 16 vCPUs (AMD EPYC).", "r²SCAN+U single point, 8 runs (spin-polarised): from 1.8 min (36 atoms, 48 k-points) to 9.0 min (72 atoms, 24 k-points) on 16 vCPUs (AMD EPYC), summing to 48 min.", "Together these used 14 vCPU-hours."]}}